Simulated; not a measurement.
{"formula": "FrYbCdTe3", "space_group": "Cmcm", "property": "electric field gradients and quadrupole couplings", "method": {"name": "r²SCAN+rVV10", "program": "dft", "known_error": "In our tests on 74 crystals, none a known magnet or with a U, 83 quadrupole couplings lay typically 10% from the measured ones, but small ones can be far off, and in four salts with nearly degenerate d orbitals Fe's Mössbauer splittings were mostly 1.6 to 3 times too large."}, "notes": ["The gradients are for atoms at rest. Vzz is the tensor's principal value of largest size. A site's number counts its element's sites in the structure's order.", "Spin–orbit coupling is left out, which can move the gradients at and beside Yb and Te. In our tests it moved some heavy elements' by next to nothing, and Bi's in Bi₂Se₃ by over half.", "We haven't compared a gradient at Fr with measurement, so the known error doesn't cover it.", "The gradients are those of the magnetic state, whose order, uneven filling of the orbitals or slight distortion can give a site a gradient or an asymmetry that the structure's symmetry forbids. Where it makes a site's atoms differ, the largest is given.", "The remaining notes are on the crystal's structure and ground state.", "Nearly all the compounds of Fr from which the hull is built are copies of like elements' compounds, so a missing competing phase is likelier than usual.", "r²SCAN binds trivalent Yb too weakly, by about 0.6 eV for each Yb atom beyond its usual error, and divalent YbCl₂ by 0.4, in our tests against measurement. It also puts Yb's filled 4f levels too high, which narrows the gap of a compound of divalent Yb or closes it.", "r²SCAN+rVV10 can give a metal moments that are too large, or that the real one lacks, and can choose the wrong order."], "caution": "Some of these results are doubtful; see the notes after them.", "structure": {"cell": {"a": 4.473, "b": 17.136, "c": 11.713}, "sites": [["Fr", "4c", 0, 0.2519, 0.25], ["Yb", "4a", 0, 0, 0], ["Cd", "4c", 0, 0.541, 0.25], ["Te", "4c", 0, 0.9373, 0.25], ["Te", "8f", 0, 0.3784, 0.5432]], "relaxed_in": "r²SCAN+rVV10", "starting_structure": "a guess, made by putting other elements into another crystal's structure, with its cell estimated from like compounds, by learned potentials and a fit to DFT's volumes"}, "values": {"sites": {"Fr": {"Vzz_1e21_V_per_m2": 10.7, "asymmetry": 0.02}, "Yb": {"Vzz_1e21_V_per_m2": null}, "Cd": {"Vzz_1e21_V_per_m2": -5.15, "asymmetry": 0.43, "Vzz_axis": "along c"}, "Te1": {"Vzz_1e21_V_per_m2": 14.4, "asymmetry": 0.62}, "Te2": {"Vzz_1e21_V_per_m2": 19.5, "asymmetry": 0.12}}}, "ground_state": {"method": "r²SCAN+rVV10", "program": "dft", "energy_above_hull_meV_per_atom": 16, "magnetic_order": "antiferromagnetic"}, "notes_on_the_results": {"notes": ["In 10²¹ V/m², Vzz comes out as −3.65 (asymmetry 0.84) at Yb. That isn't given as a value, since the f shell may be partly filled, and this calculation can't be relied on for which of its orbitals are filled.", "At Fr, Te1 and Te2, a coarser mesh of k-points may change the gradient by up to a quarter, or by 0.04 × 10²¹ V/m² where it is small.", "Where the asymmetry is near 1, Vzz's sign and axis say little.", "The remaining notes are on the crystal's structure and ground state.", "With an open 4f shell on Yb, the crystal may really have a gap: in our tests r²SCAN left none in NaYbS₂, to which HSE06 gave 2.2 eV.", "Spin–orbit coupling takes the ground state's density of states at the Fermi level from 0.67 to 0.80 per eV per atom."]}, "run_times": {"this_property": ["r²SCAN+rVV10 single point with electric field gradients, 2 runs (24 atoms, spin-polarised): 15 min (108 k-points) and 48 min (240 k-points) on 16 vCPUs (Intel Xeon)."]}}